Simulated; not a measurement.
{"formula": "Cs2SeS4", "space_group": "C2/m", "property": "Bader charges", "method": {"name": "r²SCAN+rVV10, with Bader's analysis of the density", "program": "our DFT code", "known_error": "In our tests on over 100 crystals, our DFT code's and VASP's mean charges of an element differed by 0.01 e in the median, and by about 0.3 e at most, in perchlorates, where our DFT code's match a calculation with all the electrons."}, "notes": ["A Bader charge is not an oxidation state: in a salt it's usually smaller, and in an alloy it also counts how the atoms share the space.", "Our own script averages the atoms' charges, and gives any maximum of the density on a bond between two like atoms of a non-metal or metalloid to those atoms.", "The remaining notes are on the crystal's structure and ground state.", "The gap in r²SCAN+rVV10 is typically 20 to 30% too narrow, by our tests."], "values": {"mean_charges_e": {"Cs": 0.81, "Se": 0.17, "S": -0.45}, "mean_basin_volumes_Å3": {"Cs": 36.7, "Se": 26.2, "S": 28.0}}, "structure": {"cell": {"a": 11.49, "b": 8.223, "c": 4.914, "beta": 114.33}, "sites": [["Cs", "4i", 0.3166, 0, 0.6583], ["Se", "2a", 0, 0, 0], ["S", "8j", 0.0643, 0.2213, 0.7198]], "relaxed_in": "r²SCAN+rVV10", "starting_structure": "a calculated one, made by putting other elements into a structure from the Materials Project or the Crystallography Open Database and relaxing it with the learned potential PET-OMat"}, "ground_state": {"method": "r²SCAN+rVV10", "program": "our DFT code", "energy_above_hull_meV_per_atom": 28, "magnetic_order": "none"}, "repeats": [{"of": "Bader's analysis", "report": ["The program critic2 divided VASP's r²SCAN+rVV10 density of our DFT code's structure among the atoms by Bader's method.", "Bader charges, in e, as each element's mean: Cs +0.81, Se +0.17 and S −0.45."]}], "run_times": {"this_property": ["Our DFT code, r²SCAN+rVV10 single point with Bader charges (7 atoms, 192 k-points): 45 s on 4 vCPUs (Intel Xeon)."]}}